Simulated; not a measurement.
{"formula": "Sr3PbBr8", "space_group": "C222", "property": "refractive index and optical absorption", "method": {"name": "r²SCAN with spin–orbit coupling, by independent particles, with the shift that would give HSE06's gap without the coupling, and without excitons, local fields or phonons", "program": "dft", "known_error": "In our tests it missed 15 measured gaps of compounds of Tl, Pb or Bi by 0.4 eV on average, mostly too low, and eight refractive indices were 4% too high."}, "notes": ["Each transition is smeared by 0.1 eV, which limits how well an onset is placed.", "In our tests on five halides of Tl or Pb, HSE06's gap with the coupling was 0.4 to 1.0 eV narrower than the measured one.", "The remaining notes are on the crystal's structure and ground state.", "Without spin–orbit coupling, the gap in r²SCAN+rVV10 of a halide of Tl or Pb is typically about 10% too narrow.", "With spin–orbit coupling a gap in r²SCAN+rVV10 is usually too narrow, so it needn't be nearer the real one than the gap without."], "values": {"refractive_index_at_long_wavelengths": 1.8, "electronic_permittivity": 3.23, "refractive_index_at_589_nm": 1.85, "refractive_index_at_589_nm_by_polarisation": {"along a": 1.83, "along b": 1.85, "along c": 1.87}, "birefringence_at_long_wavelengths": 0.03, "birefringence_at_589_nm": 0.034, "abbe_number": 20, "onset_of_direct_absorption_at_1_per_μm_eV": 4.18, "onset_above_band_gap_eV": 0.08, "onset_of_direct_absorption_at_10_per_μm_eV": 4.18, "direct_absorption_at_589_nm_per_μm": 0, "efficiency_of_an_ideal_solar_cell_0.5_μm_thick_by_direct_absorption_percent": 0.0}, "structure": {"cell": {"a": 8.249, "b": 13.02, "c": 8.828}, "sites": [["Sr", "2a", 0, 0, 0], ["Sr", "4k", 0.25, 0.25, 0.7492], ["Pb", "2d", 0, 0, 0.5], ["Br", "4g", 0, 0.2328, 0], ["Br", "4h", 0, 0.2327, 0.5], ["Br", "8l", 0.2522, 0.0161, 0.7495]], "relaxed_in": "r²SCAN+rVV10", "starting_structure": "a calculated one from the Alexandria database"}, "ground_state": {"method": "r²SCAN+rVV10", "program": "dft", "energy_above_hull_meV_per_atom": 78, "magnetic_order": "none"}, "notes_on_the_results": {"notes": ["Every transition is moved up by 0.44 eV, which without the coupling would make the least direct gap 5.06 eV, as in HSE06. The coupling narrows r²SCAN's least direct gap by 0.88 eV, to 3.74 eV, which the shift makes 4.18 eV. It narrows r²SCAN's band gap by 0.80 eV, and the same change turns the 4.89 eV in HSE06 into 4.09 eV.", "Up to 11 eV, the mean ε₂, smoothed by 0.1 eV, has 5 peaks, of which the lowest in energy and the most prominent are 2.5 at 4.3 eV, 2.3 at 5.2 eV, 4.6 at 6.8 eV and 3.6 at 9.1 eV.", "Without the coupling, by the same functional and shift, absorption would reach 1 per μm at 5.06 eV, which is 0.17 eV above its band gap of 4.89 eV; the index at 589 nm would be 1.83; the Abbe number would be 24.6; a film's efficiency would be 0.0%."]}, "run_times": {"this_property": ["r²SCAN single point, 2 runs (12 atoms): 12 s (3×3×3 k-mesh) and 23 s (96 k-points) on 4 vCPUs (Intel Xeon).", "r²SCAN single point with band energies, 3 runs (12 atoms, 3×3×3 k-mesh): from 16 s (bands at 10 k-points) to 40 s (bands at 24 k-points) on 4 vCPUs (Intel Xeon), summing to 86 s.", "HSE06 single point with band energies (12 atoms, 3×3×3 k-mesh, bands at 7 k-points): 36 s on 16 vCPUs (Intel Xeon).", "r²SCAN+SOC single point with band energies (12 atoms, 3×3×3 k-mesh, with a search for the band edges over many further k-points): 23 s on 16 vCPUs (Intel Xeon).", "r²SCAN+SOC single point with independent-particle optics (12 atoms, 48 k-points, 1,296-point k-mesh for the optics, 290 bands): 18 min on 16 vCPUs (Intel Xeon).", "r²SCAN single point with independent-particle optics (12 atoms, 48 k-points, 1,296-point k-mesh for the optics, 145 bands): 3.1 min on 16 vCPUs (Intel Xeon).", "r²SCAN single point with independent-particle optics (12 atoms, 48 k-points, 145 bands, k·p interpolation between the k-points): 2.2 min on 4 vCPUs (Intel Xeon).", "Together these used 6.1 vCPU-hours."]}}